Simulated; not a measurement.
{"formula": "TaAl3", "space_group": "I4/mmm", "property": "relaxed structure and ground state", "method": {"name": "SCAN", "program": "VASP 6.6.1", "in_general": "The crystal is relaxed with density functional theory in VASP, a plane-wave PAW code, using SCAN, a meta-GGA functional, with spin. DFT starts from a learned potential's guess (PET-MAD or PET-OMat) where that lies near the starting structure, and from the starting structure too where the guess goes far. A few collinear magnetic orders are tried wherever a moment survives, and the relaxation keeps the starting symmetry unless such an order lowers it. All this is at 0 K, for perfectly ordered crystals, without zero-point energy, spin–orbit coupling, a Hubbard U or long-range dispersion forces. VASP gives the energies, forces and stresses, and our own optimiser moves the atoms and the cell, with the stress corrected for the finite cutoff."}, "structure": {"cell": {"a": 3.823, "c": 8.47}, "sites": [["Ta", "2a", 0, 0, 0], ["Al", "2b", 0, 0, 0.5], ["Al", "4d", 0, 0.5, 0.25]], "relaxed_in": "SCAN", "starting_structure": "a measured one from the Crystallography Open Database", "before_relaxation": {"space_group": "I4/mmm", "cell": {"a": 3.841, "c": 8.54}, "sites": [["Ta", "2a", 0, 0, 0], ["Al", "2b", 0, 0, 0.5], ["Al", "4d", 0, 0.5, 0.25]]}}, "values": {"volume_Å3_per_atom": 15.47, "density_g_per_cm3": 7.03, "formation_energy_eV_per_atom": -0.348, "band_gap_eV": 0.0, "magnetic_order": "none"}, "measured": ["Measured at an unlisted temperature: a = 3.841 Å and c = 8.540 Å (Condron et al., Inorganic Chemistry, 2003; COD 4312726). The relaxed volume is 1.8% smaller."], "notes_on_the_results": {"notes": ["Relaxed TaAl₃: space group I4/mmm, 4 atoms in the primitive cell, 15.47 Å³ per atom, 7.03 g/cm³", "Neighbours: Ta has 12 Al (4 at 2.70 and 8 at 2.85 Å) [cuboctahedron]. Al1 has 4 Ta at 2.70 Å and 8 Al at 2.85 Å [cuboctahedron]. Al2 has 8 Al (4 at 2.70 and 4 at 2.85 Å) and 4 Ta at 2.85 Å [cuboctahedron]. The shortest Ta–Ta distance is 3.82 Å.", "Formation energy: −0.348 eV per atom, from bcc Ta (space group Im-3m) and fcc Al (space group Fm-3m).", "Magnetism: no moments survive from a start with parallel spins.", "Band gap (SCAN): none, as the valence and conduction bands overlap, by at least 0.55 eV. The density of states at the Fermi level, averaged over about 0.1 eV, is 0.15 per eV per atom."]}, "run_times": {"this_calculation": ["VASP, SCAN single point (4 atoms, 75 k-points, spin-polarised, light settings): 91 s on 4 vCPUs (AMD EPYC).", "The learned potential PET-OMat, finite-difference Hessian to precondition DFT's relaxation, 2 runs (4 atoms): 9 to 10 s each on 4 vCPUs (Intel Xeon).", "VASP, SCAN relaxation (4 atoms, 400 k-points, 3 steps): 2.8 min on 4 vCPUs (AMD EPYC).", "VASP, SCAN relaxation (4 atoms, 2,025 k-points, 3 steps): 2.9 min on 16 vCPUs (AMD EPYC).", "VASP, SCAN single point with band energies (4 atoms, 800 k-points, bands at 772 k-points): 8.8 min on 4 vCPUs (AMD EPYC).", "Together these used 1.7 vCPU-hours."]}}